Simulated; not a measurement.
{"formula": "LaRuIn", "space_group": "C2/m", "property": "electric field gradients and quadrupole couplings", "method": {"name": "r²SCAN", "program": "dft", "known_error": "In our tests on 74 crystals, 83 quadrupole couplings of various elements lay typically 10% from the measured ones, and within 25% four times in five, though small ones can be far off."}, "notes": ["The gradients are for atoms at rest. Vzz is the tensor's principal value of largest size. A coupling is the size of eQVzz/h, for the isotope's tabulated quadrupole moment Q (Stone, IAEA, INDC(NDS)-0833, 2021).", "Spin–orbit coupling is left out, which can move the gradients at and beside In. In our tests it moved some heavy elements' by next to nothing, and Bi's in Bi₂Se₃ by over half."], "caution": "Some of these results are doubtful; see the notes after them.", "values": {"sites": {"La": {"Vzz_1e21_V_per_m2": -5.01, "asymmetry": 0.72, "isotope": "139La", "quadrupole_coupling_size_MHz": 24.9, "highest_NQR_line_MHz": 5.05}, "Ru": {"Vzz_1e21_V_per_m2": 10.8, "asymmetry": 0.18, "isotope": "101Ru", "quadrupole_coupling_size_MHz": 121, "highest_NQR_line_MHz": 35.9}, "In": {"Vzz_1e21_V_per_m2": 8.28, "asymmetry": 0.32, "Vzz_axis": "along a", "isotope": "115In", "quadrupole_coupling_size_MHz": 155, "highest_NQR_line_MHz": 25.5}}}, "structure": {"cell": {"a": 10.46, "b": 4.597, "c": 7.322, "beta": 126.15}, "sites": [["La", "4i", 0.0809, 0, 0.326], ["Ru", "4i", 0.3631, 0, 0.3435], ["In", "4i", 0.3108, 0, 0.916]], "relaxed_in": "r²SCAN", "starting_structure": "a calculated one from the Alexandria database"}, "ground_state": {"method": "r²SCAN", "program": "dft", "energy_above_hull_meV_per_atom": 71, "magnetic_order": "none"}, "notes_on_the_results": {"notes": ["By Löwdin's projections, In's p orbital along the axis of Vzz holds 0.68 electrons, and the two across it 0.72 each on average. These counts move charge from anions to cations, so they compare only between sites with like neighbours, and to about 0.03 electron. In our tests an imbalance of under 0.2 electron followed the gradient poorly.", "At La and Ru, a coarser mesh of k-points may change the gradient by up to a quarter, or by 0.04 × 10²¹ V/m² where it is small."]}, "run_times": {"this_property": ["r²SCAN single point with electric field gradients, 2 runs (6 atoms): 11 s (1,350 k-points) and 28 s (2,688 k-points) on 16 vCPUs (Intel Xeon).", "r²SCAN single point (6 atoms, 672 k-points): 38 s on 4 vCPUs (Intel Xeon).", "Together these used 13 vCPU-minutes."]}}